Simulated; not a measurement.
{"material": "amorphous La₀.₇Sc₀.₃O₁.₂₉N₀.₁₄ on GaN", "family": "amorphous insulators on GaN and silicon carbide", "design": {"channel": "GaN", "host": "La", "guest": "Sc", "share": 0.3, "nitrogen": 0.1}, "what": "one periodic stack of amorphous La₀.₇Sc₀.₃O₁.₂₉N₀.₁₄ and GaN(0001), with two interfaces", "formula": "Ga120La30Sc13H18N127O63", "method": "Quenched from the melt with the learned potential PET-MAD, and partly relaxed in r²SCAN with the channel's inner planes held. The barriers use this stack's line-up, HSE06 edges for the channel, and dielectric-dependent PBE0 edges for the vibrating glass. The channel is two mirrored halves, whose backs are capped with hydrogen and face each other across a gap.", "check_against_measurements": {"summary": "Barriers for holes were compared with 18 photoemission values from three groups, mostly of simple oxides on GaN. A change of insulator within one group's values was 0.63 eV off, against 1.03 eV for predicting no change, but among the metal oxides alone it was hardly better than predicting no change. Barriers for electrons failed the same check (1.6 eV off, no better than no change), and oxynitrides, the interface's own dipole and the other properties are unchecked.", "properties": {"barrier for holes": {"bar": "missed, with an error in a change of 0.63 eV, where 0.5 was allowed and predicting no change gives 1.03", "least_change_taken_as_resolved": "0.65 eV"}}, "failed": {"barrier for electrons": "an error in a change of 1.63 eV, against a bar of 0.50 and 1.60 for predicting no change"}}, "known_limit": "Against 12 measured cases on GaN and SiC, ten of this method's conduction edges were within about 0.8 eV, as often high as low. MgO's was about 3 eV too low, and that of an oxide of Al and Ti 1.5 eV too high. So a change in the barrier for electrons between insulators was no better than predicting none.", "caveats": ["By our own rule, a cell is partly crystallised if its cations' strongest Bragg peak is over half a perfect crystal's. Glassy ones have 0.15 to 0.4 of it, and some lie between.", "The hybrid's gaps of these glasses can miss those of real films by about 2 eV either way. Silica's is 9.9 eV against a measured 8.9 (Afanas'ev and Stesmans, 2000), and MgO's barriers on GaN are 2.3 eV for holes and 0.1 for electrons, against a measured 1.2 and 2.8 (Supardan and colleagues, 2019)."], "against_photoemission": "This very pair wasn't compared. In the check's La₂O₃ on GaN, the barrier for holes is 0.97 eV below one group's measured value. Nitrogen moves the valence edge, and this design may miss by another amount.", "quench_ps": 13.8, "partly_crystallised": false, "strongest_bragg_peak_of_the_cations": 0.34, "barriers_ev": {"electrons": 1.335, "holes": -0.55}, "r2scan_gap_at_one_k_point_ev": 1.33, "largest_force_left_ev_angstrom": 0.038, "structure_from_learned_potential": {"lattice_angstrom": [[9.567, 5.524, 0.0], [-9.567, 5.524, 0.0], [0.0, 0.0, 48.958]], "sites_fractional": [["Ga", 0.9963, 0.5024, 0.5741], ["Ga", 0.1655, 0.836, 0.5664], ["Ga", 0.0005, 0.9927, 0.5732], ["Ga", 0.1476, 0.3222, 0.5762], ["Ga", 0.333, 0.6621, 0.5655], ["Ga", 0.3392, 0.1769, 0.5745], ["Ga", 0.4959, 0.5069, 0.5739], ["Ga", 0.665, 0.8357, 0.5752], ["Ga", 0.5001, 0.0002, 0.578], ["Ga", 0.6718, 0.3315, 0.574], ["Ga", 0.8242, 0.6566, 0.5719], ["Ga", 0.8358, 0.1688, 0.5649], ["N", 0.1672, 0.6682, 0.5598], ["N", 0.3351, 0.0047, 0.5616], ["N", 0.1667, 0.1649, 0.5611], ["N", 0.3191, 0.4883, 0.5596], ["N", 0.4979, 0.8342, 0.5609], ["N", 0.5061, 0.3409, 0.5613], ["N", 0.6635, 0.6712, 0.5598], ["N", 0.8355, 0.9988, 0.5601], ["N", 0.662, 0.1597, 0.5594], ["N", 0.8319, 0.496, 0.5587], ["N", 0.994, 0.8241, 0.5585], ["N", 0.998, 0.3401, 0.5583], ["Ga", 0.1649, 0.6653, 0.5186], ["Ga", 0.336, 0.0031, 0.5202], ["Ga", 0.1672, 0.1669, 0.5209], ["Ga", 0.3317, 0.4958, 0.5195], ["Ga", 0.5024, 0.8362, 0.52], ["Ga", 0.5015, 0.3349, 0.5208], ["Ga", 0.6659, 0.6672, 0.5202], ["Ga", 0.8336, 0.9978, 0.5195], ["Ga", 0.6644, 0.1663, 0.5195], ["Ga", 0.8329, 0.499, 0.5197], ["Ga", 0.9976, 0.832, 0.5188], ["Ga", 0.0023, 0.3361, 0.5189], ["N", 0.0, 0.5, 0.507], ["N", 0.1667, 0.8333, 0.507], ["N", 0.0, 0.0, 0.507], ["N", 0.1667, 0.3333, 0.507], ["N", 0.3333, 0.6667, 0.507], ["N", 0.3333, 0.1667, 0.507], ["N", 0.5, 0.5, 0.507], ["N", 0.6667, 0.8333, 0.507], ["N", 0.5, 0.0, 0.507], ["N", 0.6667, 0.3333, 0.507], ["N", 0.8333, 0.6667, 0.507], ["N", 0.8333, 0.1667, 0.507], ["Ga", 0.0, 0.5, 0.467], ["Ga", 0.1667, 0.8333, 0.467], ["Ga", 0.0, 0.0, 0.467], ["Ga", 0.1667, 0.3333, 0.467], ["Ga", 0.3333, 0.6667, 0.467], ["Ga", 0.3333, 0.1667, 0.467], ["Ga", 0.5, 0.5, 0.467], ["Ga", 0.6667, 0.8333, 0.467], ["Ga", 0.5, 0.0, 0.467], ["Ga", 0.6667, 0.3333, 0.467], ["Ga", 0.8333, 0.6667, 0.467], ["Ga", 0.8333, 0.1667, 0.467], ["N", 0.1667, 0.6667, 0.4539], ["N", 0.3333, 1.0, 0.4539], ["N", 0.1667, 0.1667, 0.4539], ["N", 0.3333, 0.5, 0.4539], ["N", 0.5, 0.8333, 0.4539], ["N", 0.5, 0.3333, 0.4539], ["N", 0.6667, 0.6667, 0.4539], ["N", 0.8333, 1.0, 0.4539], ["N", 0.6667, 0.1667, 0.4539], ["N", 0.8333, 0.5, 0.4539], ["N", 0.0, 0.8333, 0.4539], ["N", 1.0, 0.3333, 0.4539], ["Ga", 0.1667, 0.6667, 0.4139], ["Ga", 0.3333, 1.0, 0.4139], ["Ga", 0.1667, 0.1667, 0.4139], ["Ga", 0.3333, 0.5, 0.4139], ["Ga", 0.5, 0.8333, 0.4139], ["Ga", 0.5, 0.3333, 0.4139], ["Ga", 0.6667, 0.6667, 0.4139], ["Ga", 0.8333, 1.0, 0.4139], ["Ga", 0.6667, 0.1667, 0.4139], ["Ga", 0.8333, 0.5, 0.4139], ["Ga", 0.0, 0.8333, 0.4139], ["Ga", 1.0, 0.3333, 0.4139], ["N", 0.0, 0.5, 0.4009], ["N", 0.1667, 0.8333, 0.4009], ["N", 0.0, 0.0, 0.4009], ["N", 0.1667, 0.3333, 0.4009], ["N", 0.3333, 0.6667, 0.4009], ["N", 0.3333, 0.1667, 0.4009], ["N", 0.5, 0.5, 0.4009], ["N", 0.6667, 0.8333, 0.4009], ["N", 0.5, 0.0, 0.4009], ["N", 0.6667, 0.3333, 0.4009], ["N", 0.8333, 0.6667, 0.4009], ["N", 0.8333, 0.1667, 0.4009], ["Ga", 0.0, 0.5, 0.3609], ["Ga", 0.1667, 0.8333, 0.3609], ["Ga", 0.0, 0.0, 0.3609], ["Ga", 0.1667, 0.3333, 0.3609], ["Ga", 0.3333, 0.6667, 0.3609], ["Ga", 0.3333, 0.1667, 0.3609], ["Ga", 0.5, 0.5, 0.3609], ["Ga", 0.6667, 0.8333, 0.3609], ["Ga", 0.5, 0.0, 0.3609], ["Ga", 0.6667, 0.3333, 0.3609], ["Ga", 0.8333, 0.6667, 0.3609], ["Ga", 0.8333, 0.1667, 0.3609], ["N", 0.1667, 0.6667, 0.3478], ["N", 0.3333, 1.0, 0.3478], ["N", 0.1667, 0.1667, 0.3478], ["N", 0.3333, 0.5, 0.3478], ["N", 0.5, 0.8333, 0.3478], ["N", 0.5, 0.3333, 0.3478], ["N", 0.6667, 0.6667, 0.3478], ["N", 0.8333, 1.0, 0.3478], ["N", 0.6667, 0.1667, 0.3478], ["N", 0.8333, 0.5, 0.3478], ["N", 0.0, 0.8333, 0.3478], ["N", 1.0, 0.3333, 0.3478], ["H", 0.3333, 1.0, 0.327], ["H", 0.1667, 0.1667, 0.327], ["H", 0.3333, 0.5, 0.327], ["H", 0.5, 0.8333, 0.327], ["H", 0.6667, 0.6667, 0.327], ["H", 0.6667, 0.1667, 0.327], ["H", 0.8333, 0.5, 0.327], ["H", 0.0, 0.8333, 0.327], ["H", 1.0, 0.3333, 0.327], ["Ga", 0.0014, 0.5038, 0.9989], ["Ga", 0.1727, 0.8381, 0.0006], ["Ga", 0.0001, 0.001, 0.0085], ["Ga", 0.1683, 0.3397, 0.9985], ["Ga", 0.3384, 0.6716, 0.0012], ["Ga", 0.3337, 0.1682, 0.9995], ["Ga", 0.5033, 0.5033, 0.9976], ["Ga", 0.6714, 0.8376, 0.9986], ["Ga", 0.5053, 0.0022, 0.0021], ["Ga", 0.6629, 0.3283, 0.0004], ["Ga", 0.8364, 0.6639, 0.9991], ["Ga", 0.8375, 0.1694, 0.0007], ["N", 0.1671, 0.6685, 0.0129], ["N", 0.3367, 0.0042, 0.0134], ["N", 0.1664, 0.1714, 0.0129], ["N", 0.3356, 0.5011, 0.0122], ["N", 0.5065, 0.8349, 0.014], ["N", 0.4975, 0.3359, 0.0128], ["N", 0.6718, 0.6693, 0.0115], ["N", 0.8343, 0.0022, 0.0144], ["N", 0.6718, 0.1667, 0.0143], ["N", 0.834, 0.4992, 0.013], ["N", 0.0019, 0.8332, 0.0127], ["N", 0.0032, 0.3385, 0.0126], ["Ga", 0.1664, 0.666, 0.053], ["Ga", 0.3341, 0.0009, 0.0533], ["Ga", 0.1693, 0.17, 0.0538], ["Ga", 0.3343, 0.5001, 0.0525], ["Ga", 0.5011, 0.8334, 0.0534], ["Ga", 0.5, 0.3345, 0.0526], ["Ga", 0.6668, 0.6666, 0.0521], ["Ga", 0.8307, 1.0, 0.0543], ["Ga", 0.6674, 0.167, 0.0536], ["Ga", 0.8335, 0.4994, 0.0528], ["Ga", 0.9999, 0.8307, 0.0539], ["Ga", 0.0008, 0.3345, 0.0527], ["N", 0.0, 0.5, 0.0661], ["N", 0.1667, 0.8333, 0.0661], ["N", 0.0, 0.0, 0.0661], ["N", 0.1667, 0.3333, 0.0661], ["N", 0.3333, 0.6667, 0.0661], ["N", 0.3333, 0.1667, 0.0661], ["N", 0.5, 0.5, 0.0661], ["N", 0.6667, 0.8333, 0.0661], ["N", 0.5, 0.0, 0.0661], ["N", 0.6667, 0.3333, 0.0661], ["N", 0.8333, 0.6667, 0.0661], ["N", 0.8333, 0.1667, 0.0661], ["Ga", 0.0, 0.5, 0.1061], ["Ga", 0.1667, 0.8333, 0.1061], ["Ga", 0.0, 0.0, 0.1061], ["Ga", 0.1667, 0.3333, 0.1061], ["Ga", 0.3333, 0.6667, 0.1061], ["Ga", 0.3333, 0.1667, 0.1061], ["Ga", 0.5, 0.5, 0.1061], ["Ga", 0.6667, 0.8333, 0.1061], ["Ga", 0.5, 0.0, 0.1061], ["Ga", 0.6667, 0.3333, 0.1061], ["Ga", 0.8333, 0.6667, 0.1061], ["Ga", 0.8333, 0.1667, 0.1061], ["N", 0.1667, 0.6667, 0.1192], ["N", 0.3333, 1.0, 0.1192], ["N", 0.1667, 0.1667, 0.1192], ["N", 0.3333, 0.5, 0.1192], ["N", 0.5, 0.8333, 0.1192], ["N", 0.5, 0.3333, 0.1192], ["N", 0.6667, 0.6667, 0.1192], ["N", 0.8333, 1.0, 0.1192], ["N", 0.6667, 0.1667, 0.1192], ["N", 0.8333, 0.5, 0.1192], ["N", 0.0, 0.8333, 0.1192], ["N", 1.0, 0.3333, 0.1192], ["Ga", 0.1667, 0.6667, 0.1591], ["Ga", 0.3333, 1.0, 0.1591], ["Ga", 0.1667, 0.1667, 0.1591], ["Ga", 0.3333, 0.5, 0.1591], ["Ga", 0.5, 0.8333, 0.1591], ["Ga", 0.5, 0.3333, 0.1591], ["Ga", 0.6667, 0.6667, 0.1591], ["Ga", 0.8333, 1.0, 0.1591], ["Ga", 0.6667, 0.1667, 0.1591], ["Ga", 0.8333, 0.5, 0.1591], ["Ga", 0.0, 0.8333, 0.1591], ["Ga", 1.0, 0.3333, 0.1591], ["N", 0.0, 0.5, 0.1722], ["N", 0.1667, 0.8333, 0.1722], ["N", 0.0, 0.0, 0.1722], ["N", 0.1667, 0.3333, 0.1722], ["N", 0.3333, 0.6667, 0.1722], ["N", 0.3333, 0.1667, 0.1722], ["N", 0.5, 0.5, 0.1722], ["N", 0.6667, 0.8333, 0.1722], ["N", 0.5, 0.0, 0.1722], ["N", 0.6667, 0.3333, 0.1722], ["N", 0.8333, 0.6667, 0.1722], ["N", 0.8333, 0.1667, 0.1722], ["Ga", 0.0, 0.5, 0.2122], ["Ga", 0.1667, 0.8333, 0.2122], ["Ga", 0.0, 0.0, 0.2122], ["Ga", 0.1667, 0.3333, 0.2122], ["Ga", 0.3333, 0.6667, 0.2122], ["Ga", 0.3333, 0.1667, 0.2122], ["Ga", 0.5, 0.5, 0.2122], ["Ga", 0.6667, 0.8333, 0.2122], ["Ga", 0.5, 0.0, 0.2122], ["Ga", 0.6667, 0.3333, 0.2122], ["Ga", 0.8333, 0.6667, 0.2122], ["Ga", 0.8333, 0.1667, 0.2122], ["N", 0.1667, 0.6667, 0.2253], ["N", 0.3333, 1.0, 0.2253], ["N", 0.1667, 0.1667, 0.2253], ["N", 0.3333, 0.5, 0.2253], ["N", 0.5, 0.8333, 0.2253], ["N", 0.5, 0.3333, 0.2253], ["N", 0.6667, 0.6667, 0.2253], ["N", 0.8333, 1.0, 0.2253], ["N", 0.6667, 0.1667, 0.2253], ["N", 0.8333, 0.5, 0.2253], ["N", 0.0, 0.8333, 0.2253], ["N", 1.0, 0.3333, 0.2253], ["H", 0.3333, 1.0, 0.2461], ["H", 0.1667, 0.1667, 0.2461], ["H", 0.3333, 0.5, 0.2461], ["H", 0.5, 0.8333, 0.2461], ["H", 0.6667, 0.6667, 0.2461], ["H", 0.6667, 0.1667, 0.2461], ["H", 0.8333, 0.5, 0.2461], ["H", 0.0, 0.8333, 0.2461], ["H", 1.0, 0.3333, 0.2461], ["O", 0.4403, 0.6937, 0.716], ["O", 0.9174, 0.0357, 0.6539], ["La", 0.298, 0.1797, 0.6995], ["La", 0.4752, 0.8343, 0.6449], ["O", 0.4288, 0.0129, 0.9135], ["La", 0.0074, 0.8635, 0.8733], ["Sc", 0.0364, 0.7263, 0.935], ["O", 0.6101, 0.3886, 0.6521], ["O", 0.8811, 0.3693, 0.7725], ["O", 0.31, 0.3169, 0.9129], ["N", 0.9039, 0.3602, 0.658], ["La", 0.0519, 0.9522, 0.753], ["O", 0.9647, 0.6484, 0.896], ["O", 0.702, 0.3049, 0.6101], ["O", 0.2967, 0.3545, 0.6616], ["O", 0.353, 0.541, 0.7685], ["O", 0.6763, 0.8692, 0.612], ["O", 0.5584, 0.6056, 0.6676], ["O", 0.181, 0.8451, 0.9626], ["La", 0.8101, 0.5156, 0.7503], ["O", 0.3075, 0.7861, 0.7821], ["O", 0.0907, 0.1617, 0.7728], ["O", 0.8101, 0.2997, 0.9171], ["O", 0.1384, 0.577, 0.8249], ["O", 0.8633, 0.1633, 0.963], ["La", 0.6005, 0.6926, 0.7479], ["O", 0.0121, 0.5802, 0.7194], ["La", 0.9196, 0.3989, 0.8181], ["La", 0.8391, 0.9836, 0.6989], ["La", 0.1457, 0.6119, 0.8752], ["O", 0.8611, 0.6535, 0.9607], ["O", 0.2905, 0.1543, 0.9628], ["O", 0.2903, 0.3524, 0.8182], ["La", 0.1284, 0.787, 0.8095], ["Sc", 0.7023, 0.5318, 0.6867], ["O", 0.2429, 0.8561, 0.7294], ["O", 0.0682, 0.9883, 0.703], ["Sc", 0.5049, 0.1817, 0.6339], ["La", 0.3387, 0.337, 0.8662], ["La", 0.8024, 0.147, 0.6332], ["O", 0.828, 0.5606, 0.8284], ["O", 0.7877, 0.6136, 0.6079], ["Sc", 0.9438, 0.385, 0.7], ["La", 0.6066, 0.1362, 0.7047], ["O", 0.4643, 0.5516, 0.6082], ["La", 0.0658, 0.1193, 0.8201], ["La", 0.6015, 0.7876, 0.8674], ["O", 0.3242, 0.1354, 0.7426], ["N", 0.0637, 0.2706, 0.6113], ["La", 0.7486, 0.4853, 0.8749], ["Sc", 0.339, 0.8461, 0.9437], ["La", 0.3423, 0.3224, 0.7699], ["Sc", 0.865, 0.2182, 0.8785], ["Sc", 0.7916, 0.4443, 0.9437], ["Sc", 0.3673, 0.9793, 0.7603], ["La", 0.1375, 0.1405, 0.6349], ["La", 0.0983, 0.7654, 0.6874], ["La", 0.4433, 0.0375, 0.8695], ["O", 0.1674, 0.1068, 0.8628], ["La", 0.6685, 0.029, 0.9339], ["N", 0.6402, 0.2988, 0.9634], ["La", 0.35, 0.5429, 0.933], ["O", 0.5095, 0.2668, 0.8719], ["O", 0.0093, 0.5349, 0.6104], ["O", 0.6664, 0.4788, 0.9179], ["Sc", 0.7759, 0.6847, 0.8081], ["O", 0.9906, 0.4985, 0.9597], ["O", 0.0045, 0.2281, 0.9065], ["O", 0.7537, 0.7223, 0.8802], ["O", 0.6107, 0.7188, 0.8204], ["O", 0.5063, 0.9884, 0.9648], ["O", 0.4121, 0.1013, 0.6706], ["La", 0.8113, 0.7886, 0.6361], ["O", 0.7137, 0.8708, 0.962], ["O", 0.2316, 0.9989, 0.7899], ["O", 0.3664, 0.2149, 0.6124], ["O", 0.4013, 0.4032, 0.7206], ["O", 0.6528, 0.9979, 0.6707], ["O", 0.1631, 0.4672, 0.6957], ["O", 0.9177, 0.1958, 0.8375], ["O", 0.9408, 0.7305, 0.7771], ["O", 0.8126, 0.9242, 0.7471], ["O", 0.2121, 0.8378, 0.8577], ["O", 0.5496, 0.7685, 0.914], ["Sc", 0.4761, 0.4517, 0.64], ["O", 0.3475, 0.6906, 0.9641], ["La", 0.2377, 0.6443, 0.7403], ["La", 0.3587, 0.6024, 0.8128], ["N", 0.5746, 0.0652, 0.7497], ["O", 0.509, 0.5258, 0.9597], ["O", 0.9124, 0.4087, 0.8659], ["O", 0.7401, 0.6497, 0.7204], ["N", 0.508, 0.0127, 0.6158], ["La", 0.4745, 0.2499, 0.932], ["La", 0.8012, 0.1298, 0.762], ["La", 0.1152, 0.131, 0.9345], ["O", 0.3615, 0.5823, 0.866], ["O", 0.6423, 0.547, 0.777], ["O", 0.0044, 0.8886, 0.9216], ["O", 0.9464, 0.871, 0.826], ["N", 0.8453, 0.181, 0.7152], ["N", 0.8763, 0.6494, 0.6639], ["La", 0.1346, 0.4792, 0.6433], ["O", 0.2436, 0.7198, 0.6583], ["Sc", 0.9781, 0.3276, 0.9409], ["O", 0.6669, 0.0422, 0.8779], ["La", 0.7189, 0.7115, 0.9325], ["Sc", 0.8299, 0.4846, 0.6345], ["Sc", 0.3691, 0.5174, 0.6943], ["O", 0.2059, 0.6932, 0.9186], ["O", 0.7292, 0.3828, 0.7082], ["O", 0.1585, 0.3457, 0.9598], ["O", 0.0101, 0.9425, 0.6084]]}, "structure_after_r2scan": {"lattice_angstrom": [[9.567, 5.524, 0.0], [-9.567, 5.524, 0.0], [0.0, 0.0, 48.958]], "sites_fractional": [["Ga", 0.9956, 0.5025, 0.5737], ["Ga", 0.1672, 0.8371, 0.5676], ["Ga", 0.9965, 0.9882, 0.573], ["Ga", 0.1429, 0.32, 0.5739], ["Ga", 0.3342, 0.6616, 0.5666], ["Ga", 0.3378, 0.1762, 0.5745], ["Ga", 0.4966, 0.5071, 0.5742], ["Ga", 0.6666, 0.8382, 0.5749], ["Ga", 0.5037, 0.0023, 0.5785], ["Ga", 0.6713, 0.328, 0.5745], ["Ga", 0.8226, 0.6545, 0.5723], ["Ga", 0.8573, 0.1762, 0.5725], ["N", 0.1687, 0.6693, 0.5603], ["N", 0.3364, 0.006, 0.5615], ["N", 0.1648, 0.1624, 0.5609], ["N", 0.3197, 0.4875, 0.5596], ["N", 0.4978, 0.8338, 0.5608], ["N", 0.5058, 0.34, 0.5615], ["N", 0.663, 0.6711, 0.5599], ["N", 0.8364, 0.999, 0.5599], ["N", 0.6733, 0.1605, 0.5613], ["N", 0.8298, 0.4946, 0.5589], ["N", 0.9943, 0.8217, 0.5587], ["N", 0.0012, 0.3464, 0.5568], ["Ga", 0.165, 0.6652, 0.5192], ["Ga", 0.3364, 0.0031, 0.5205], ["Ga", 0.1668, 0.1663, 0.5207], ["Ga", 0.3313, 0.4959, 0.5196], ["Ga", 0.5024, 0.8363, 0.5203], ["Ga", 0.5021, 0.3351, 0.5211], ["Ga", 0.6661, 0.6677, 0.5205], ["Ga", 0.8335, 0.9999, 0.5203], ["Ga", 0.6683, 0.166, 0.5214], ["Ga", 0.8324, 0.4985, 0.52], ["Ga", 0.9976, 0.8317, 0.5192], ["Ga", 0.0, 0.3348, 0.5187], ["N", 0.0, 0.5, 0.507], ["N", 0.1667, 0.8333, 0.507], ["N", 0.0, 0.0, 0.507], ["N", 0.1667, 0.3333, 0.507], ["N", 0.3333, 0.6667, 0.507], ["N", 0.3333, 0.1667, 0.507], ["N", 0.5, 0.5, 0.507], ["N", 0.6667, 0.8333, 0.507], ["N", 0.5, 0.0, 0.507], ["N", 0.6667, 0.3333, 0.507], ["N", 0.8333, 0.6667, 0.507], ["N", 0.8333, 0.1667, 0.507], ["Ga", 0.0, 0.5, 0.467], ["Ga", 0.1667, 0.8333, 0.467], ["Ga", 0.0, 0.0, 0.467], ["Ga", 0.1667, 0.3333, 0.467], ["Ga", 0.3333, 0.6667, 0.467], ["Ga", 0.3333, 0.1667, 0.467], ["Ga", 0.5, 0.5, 0.467], ["Ga", 0.6667, 0.8333, 0.467], ["Ga", 0.5, 0.0, 0.467], ["Ga", 0.6667, 0.3333, 0.467], ["Ga", 0.8333, 0.6667, 0.467], ["Ga", 0.8333, 0.1667, 0.467], ["N", 0.1667, 0.6667, 0.4539], ["N", 0.3333, 1.0, 0.4539], ["N", 0.1667, 0.1667, 0.4539], ["N", 0.3333, 0.5, 0.4539], ["N", 0.5, 0.8333, 0.4539], ["N", 0.5, 0.3333, 0.4539], ["N", 0.6667, 0.6667, 0.4539], ["N", 0.8333, 1.0, 0.4539], ["N", 0.6667, 0.1667, 0.4539], ["N", 0.8333, 0.5, 0.4539], ["N", 0.0, 0.8333, 0.4539], ["N", 1.0, 0.3333, 0.4539], ["Ga", 0.1667, 0.6667, 0.4139], ["Ga", 0.3333, 1.0, 0.4139], ["Ga", 0.1667, 0.1667, 0.4139], ["Ga", 0.3333, 0.5, 0.4139], ["Ga", 0.5, 0.8333, 0.4139], ["Ga", 0.5, 0.3333, 0.4139], ["Ga", 0.6667, 0.6667, 0.4139], ["Ga", 0.8333, 1.0, 0.4139], ["Ga", 0.6667, 0.1667, 0.4139], ["Ga", 0.8333, 0.5, 0.4139], ["Ga", 0.0, 0.8333, 0.4139], ["Ga", 1.0, 0.3333, 0.4139], ["N", 0.0, 0.5, 0.4009], ["N", 0.1667, 0.8333, 0.4009], ["N", 0.0, 0.0, 0.4009], ["N", 0.1667, 0.3333, 0.4009], ["N", 0.3333, 0.6667, 0.4009], ["N", 0.3333, 0.1667, 0.4009], ["N", 0.5, 0.5, 0.4009], ["N", 0.6667, 0.8333, 0.4009], ["N", 0.5, 0.0, 0.4009], ["N", 0.6667, 0.3333, 0.4009], ["N", 0.8333, 0.6667, 0.4009], ["N", 0.8333, 0.1667, 0.4009], ["Ga", 0.0, 0.5, 0.3609], ["Ga", 0.1667, 0.8333, 0.3609], ["Ga", 0.0, 0.0, 0.3609], ["Ga", 0.1667, 0.3333, 0.3609], ["Ga", 0.3333, 0.6667, 0.3609], ["Ga", 0.3333, 0.1667, 0.3609], ["Ga", 0.5, 0.5, 0.3609], ["Ga", 0.6667, 0.8333, 0.3609], ["Ga", 0.5, 0.0, 0.3609], ["Ga", 0.6667, 0.3333, 0.3609], ["Ga", 0.8333, 0.6667, 0.3609], ["Ga", 0.8333, 0.1667, 0.3609], ["N", 0.1667, 0.6667, 0.3478], ["N", 0.3333, 1.0, 0.3478], ["N", 0.1667, 0.1667, 0.3478], ["N", 0.3333, 0.5, 0.3478], ["N", 0.5, 0.8333, 0.3478], ["N", 0.5, 0.3333, 0.3478], ["N", 0.6667, 0.6667, 0.3478], ["N", 0.8333, 1.0, 0.3478], ["N", 0.6667, 0.1667, 0.3478], ["N", 0.8333, 0.5, 0.3478], ["N", 0.0, 0.8333, 0.3478], ["N", 1.0, 0.3333, 0.3478], ["H", 0.3333, 1.0, 0.327], ["H", 0.1667, 0.1667, 0.327], ["H", 0.3333, 0.5, 0.327], ["H", 0.5, 0.8333, 0.327], ["H", 0.6667, 0.6667, 0.327], ["H", 0.6667, 0.1667, 0.327], ["H", 0.8333, 0.5, 0.327], ["H", 0.0, 0.8333, 0.327], ["H", 1.0, 0.3333, 0.327], ["Ga", 0.9997, 0.5017, 0.9988], ["Ga", 0.1723, 0.8368, 0.0003], ["Ga", 0.9985, 0.0001, 0.0078], ["Ga", 0.1659, 0.3376, 0.998], ["Ga", 0.3369, 0.6696, 0.0011], ["Ga", 0.3324, 0.1673, 0.9991], ["Ga", 0.5018, 0.5025, 0.9975], ["Ga", 0.6711, 0.8368, 0.9984], ["Ga", 0.5045, 0.001, 0.0014], ["Ga", 0.6603, 0.3272, 0.0005], ["Ga", 0.835, 0.6623, 0.999], ["Ga", 0.8347, 0.1684, 0.0012], ["N", 0.1659, 0.6671, 0.013], ["N", 0.3362, 0.0032, 0.0133], ["N", 0.1652, 0.1703, 0.0129], ["N", 0.3335, 0.4991, 0.0123], ["N", 0.5056, 0.8335, 0.0139], ["N", 0.4952, 0.335, 0.0131], ["N", 0.671, 0.6684, 0.0117], ["N", 0.8334, 0.0016, 0.0146], ["N", 0.6692, 0.1654, 0.0145], ["N", 0.8329, 0.498, 0.0132], ["N", 0.0014, 0.8326, 0.0126], ["N", 0.0021, 0.3373, 0.0128], ["Ga", 0.1662, 0.6658, 0.0527], ["Ga", 0.3342, 0.001, 0.0529], ["Ga", 0.169, 0.17, 0.0534], ["Ga", 0.3338, 0.4996, 0.0522], ["Ga", 0.5011, 0.8333, 0.0531], ["Ga", 0.4995, 0.3343, 0.0525], ["Ga", 0.6667, 0.6665, 0.0519], ["Ga", 0.8307, 0.9999, 0.0541], ["Ga", 0.6668, 0.1667, 0.0535], ["Ga", 0.8334, 0.4992, 0.0527], ["Ga", 0.9998, 0.8307, 0.0535], ["Ga", 0.0009, 0.3346, 0.0526], ["N", 0.0, 0.5, 0.0661], ["N", 0.1667, 0.8333, 0.0661], ["N", 0.0, 0.0, 0.0661], ["N", 0.1667, 0.3333, 0.0661], ["N", 0.3333, 0.6667, 0.0661], ["N", 0.3333, 0.1667, 0.0661], ["N", 0.5, 0.5, 0.0661], ["N", 0.6667, 0.8333, 0.0661], ["N", 0.5, 0.0, 0.0661], ["N", 0.6667, 0.3333, 0.0661], ["N", 0.8333, 0.6667, 0.0661], ["N", 0.8333, 0.1667, 0.0661], ["Ga", 0.0, 0.5, 0.1061], ["Ga", 0.1667, 0.8333, 0.1061], ["Ga", 0.0, 0.0, 0.1061], ["Ga", 0.1667, 0.3333, 0.1061], ["Ga", 0.3333, 0.6667, 0.1061], ["Ga", 0.3333, 0.1667, 0.1061], ["Ga", 0.5, 0.5, 0.1061], ["Ga", 0.6667, 0.8333, 0.1061], ["Ga", 0.5, 0.0, 0.1061], ["Ga", 0.6667, 0.3333, 0.1061], ["Ga", 0.8333, 0.6667, 0.1061], ["Ga", 0.8333, 0.1667, 0.1061], ["N", 0.1667, 0.6667, 0.1192], ["N", 0.3333, 1.0, 0.1192], ["N", 0.1667, 0.1667, 0.1192], ["N", 0.3333, 0.5, 0.1192], ["N", 0.5, 0.8333, 0.1192], ["N", 0.5, 0.3333, 0.1192], ["N", 0.6667, 0.6667, 0.1192], ["N", 0.8333, 1.0, 0.1192], ["N", 0.6667, 0.1667, 0.1192], ["N", 0.8333, 0.5, 0.1192], ["N", 0.0, 0.8333, 0.1192], ["N", 1.0, 0.3333, 0.1192], ["Ga", 0.1667, 0.6667, 0.1591], ["Ga", 0.3333, 1.0, 0.1591], ["Ga", 0.1667, 0.1667, 0.1591], ["Ga", 0.3333, 0.5, 0.1591], ["Ga", 0.5, 0.8333, 0.1591], ["Ga", 0.5, 0.3333, 0.1591], ["Ga", 0.6667, 0.6667, 0.1591], ["Ga", 0.8333, 1.0, 0.1591], ["Ga", 0.6667, 0.1667, 0.1591], ["Ga", 0.8333, 0.5, 0.1591], ["Ga", 0.0, 0.8333, 0.1591], ["Ga", 1.0, 0.3333, 0.1591], ["N", 0.0, 0.5, 0.1722], ["N", 0.1667, 0.8333, 0.1722], ["N", 0.0, 0.0, 0.1722], ["N", 0.1667, 0.3333, 0.1722], ["N", 0.3333, 0.6667, 0.1722], ["N", 0.3333, 0.1667, 0.1722], ["N", 0.5, 0.5, 0.1722], ["N", 0.6667, 0.8333, 0.1722], ["N", 0.5, 0.0, 0.1722], ["N", 0.6667, 0.3333, 0.1722], ["N", 0.8333, 0.6667, 0.1722], ["N", 0.8333, 0.1667, 0.1722], ["Ga", 0.0, 0.5, 0.2122], ["Ga", 0.1667, 0.8333, 0.2122], ["Ga", 0.0, 0.0, 0.2122], ["Ga", 0.1667, 0.3333, 0.2122], ["Ga", 0.3333, 0.6667, 0.2122], ["Ga", 0.3333, 0.1667, 0.2122], ["Ga", 0.5, 0.5, 0.2122], ["Ga", 0.6667, 0.8333, 0.2122], ["Ga", 0.5, 0.0, 0.2122], ["Ga", 0.6667, 0.3333, 0.2122], ["Ga", 0.8333, 0.6667, 0.2122], ["Ga", 0.8333, 0.1667, 0.2122], ["N", 0.1667, 0.6667, 0.2253], ["N", 0.3333, 1.0, 0.2253], ["N", 0.1667, 0.1667, 0.2253], ["N", 0.3333, 0.5, 0.2253], ["N", 0.5, 0.8333, 0.2253], ["N", 0.5, 0.3333, 0.2253], ["N", 0.6667, 0.6667, 0.2253], ["N", 0.8333, 1.0, 0.2253], ["N", 0.6667, 0.1667, 0.2253], ["N", 0.8333, 0.5, 0.2253], ["N", 0.0, 0.8333, 0.2253], ["N", 1.0, 0.3333, 0.2253], ["H", 0.3333, 1.0, 0.2461], ["H", 0.1667, 0.1667, 0.2461], ["H", 0.3333, 0.5, 0.2461], ["H", 0.5, 0.8333, 0.2461], ["H", 0.6667, 0.6667, 0.2461], ["H", 0.6667, 0.1667, 0.2461], ["H", 0.8333, 0.5, 0.2461], ["H", 0.0, 0.8333, 0.2461], ["H", 1.0, 0.3333, 0.2461], ["O", 0.4208, 0.6777, 0.7169], ["O", 0.9066, 0.0296, 0.6544], ["La", 0.2729, 0.1653, 0.6987], ["La", 0.4596, 0.8161, 0.6438], ["O", 0.4236, 0.0044, 0.9138], ["La", 0.0008, 0.8538, 0.8732], ["Sc", 0.0341, 0.7183, 0.9351], ["O", 0.5907, 0.3784, 0.6527], ["O", 0.8857, 0.37, 0.772], ["O", 0.304, 0.311, 0.9123], ["N", 0.8892, 0.3535, 0.658], ["La", 0.0337, 0.9359, 0.7526], ["O", 0.9576, 0.6372, 0.8973], ["O", 0.6846, 0.297, 0.6112], ["O", 0.274, 0.3534, 0.6587], ["O", 0.336, 0.5235, 0.7683], ["O", 0.6723, 0.8686, 0.6118], ["O", 0.5407, 0.597, 0.6677], ["O", 0.1807, 0.8376, 0.9627], ["La", 0.7908, 0.5001, 0.7505], ["O", 0.2923, 0.77, 0.782], ["O", 0.0794, 0.1499, 0.7721], ["O", 0.8008, 0.2942, 0.9177], ["O", 0.1272, 0.5642, 0.8256], ["O", 0.8526, 0.162, 0.9639], ["La", 0.5842, 0.6806, 0.7481], ["O", 0.9929, 0.5711, 0.7196], ["La", 0.9082, 0.3853, 0.818], ["La", 0.8155, 0.9659, 0.699], ["La", 0.1386, 0.6007, 0.875], ["O", 0.8584, 0.6484, 0.9611], ["O", 0.2871, 0.1508, 0.9629], ["O", 0.2786, 0.3369, 0.818], ["La", 0.1162, 0.7738, 0.8091], ["Sc", 0.6843, 0.5188, 0.6868], ["O", 0.2313, 0.841, 0.7292], ["O", 0.0465, 0.9656, 0.7035], ["Sc", 0.486, 0.1732, 0.6341], ["La", 0.3327, 0.3269, 0.865], ["La", 0.7751, 0.1316, 0.6354], ["O", 0.8133, 0.5437, 0.8287], ["O", 0.7748, 0.6054, 0.6078], ["Sc", 0.921, 0.3741, 0.7001], ["La", 0.5815, 0.1195, 0.7063], ["O", 0.457, 0.5516, 0.608], ["La", 0.0562, 0.1049, 0.8193], ["La", 0.593, 0.7762, 0.867], ["O", 0.3175, 0.1229, 0.7406], ["N", 0.0035, 0.231, 0.6048], ["La", 0.7431, 0.4742, 0.8754], ["Sc", 0.3378, 0.8381, 0.9432], ["La", 0.3315, 0.3082, 0.7687], ["Sc", 0.8559, 0.2037, 0.8775], ["Sc", 0.7849, 0.4381, 0.9438], ["Sc", 0.3528, 0.965, 0.7603], ["La", 0.1158, 0.1389, 0.6324], ["La", 0.0836, 0.7554, 0.6881], ["La", 0.4353, 0.0276, 0.8697], ["O", 0.1564, 0.0975, 0.8635], ["La", 0.6676, 0.0233, 0.9328], ["N", 0.6319, 0.2958, 0.964], ["La", 0.3482, 0.5381, 0.9322], ["O", 0.5048, 0.2585, 0.8726], ["O", 0.9984, 0.528, 0.6103], ["O", 0.6592, 0.4718, 0.9185], ["Sc", 0.7623, 0.6685, 0.8082], ["O", 0.9834, 0.4912, 0.9602], ["O", 0.9766, 0.1983, 0.9081], ["O", 0.7469, 0.7141, 0.881], ["O", 0.5963, 0.7004, 0.8216], ["O", 0.5059, 0.9811, 0.9646], ["O", 0.3891, 0.0922, 0.6702], ["La", 0.8009, 0.7806, 0.6361], ["O", 0.7209, 0.8698, 0.9623], ["O", 0.2172, 0.9872, 0.7895], ["O", 0.3527, 0.2128, 0.6123], ["O", 0.3805, 0.3886, 0.7192], ["O", 0.628, 0.9764, 0.6716], ["O", 0.1427, 0.4563, 0.696], ["O", 0.9111, 0.1847, 0.8379], ["O", 0.9227, 0.7166, 0.7777], ["O", 0.7984, 0.9131, 0.7475], ["O", 0.2047, 0.828, 0.8577], ["O", 0.5464, 0.7657, 0.9146], ["Sc", 0.4613, 0.4454, 0.6398], ["O", 0.3429, 0.6826, 0.9643], ["La", 0.2145, 0.6242, 0.7408], ["La", 0.3456, 0.5865, 0.8121], ["N", 0.5635, 0.0592, 0.7513], ["O", 0.5063, 0.5256, 0.9602], ["O", 0.9055, 0.3965, 0.8663], ["O", 0.7199, 0.6339, 0.7208], ["N", 0.4922, 0.0033, 0.6164], ["La", 0.47, 0.2417, 0.9312], ["La", 0.7965, 0.125, 0.761], ["La", 0.1118, 0.1235, 0.933], ["O", 0.3526, 0.5709, 0.867], ["O", 0.6229, 0.5303, 0.7775], ["O", 0.002, 0.881, 0.9221], ["O", 0.9337, 0.8572, 0.8268], ["N", 0.8265, 0.1674, 0.715], ["N", 0.8602, 0.6391, 0.6643], ["La", 0.1158, 0.47, 0.6442], ["O", 0.2305, 0.7033, 0.658], ["Sc", 0.9692, 0.3192, 0.9408], ["O", 0.6575, 0.0314, 0.8776], ["La", 0.7188, 0.7078, 0.9321], ["Sc", 0.8161, 0.476, 0.6346], ["Sc", 0.3501, 0.5076, 0.6939], ["O", 0.2021, 0.6821, 0.919], ["O", 0.7126, 0.369, 0.708], ["O", 0.1508, 0.3394, 0.9596], ["O", 0.0036, 0.9352, 0.6085]]}, "definitions": "The barrier for holes is the channel's valence edge less the insulator's, and that for electrons is the insulator's conduction edge less the channel's. By our own rule, the glass's valence edge passes over one filled level for every 20 anions, which in oxides usually puts it 0.2 to 0.7 eV under the highest, and with nitrogen can put it further. Its conduction edge passes over up to as many empty levels that are spread over fewer than ten atoms.", "run_times": ["r²SCAN and HSE06 on the channel's crystal (4 atoms): 11 s on 16 vCPUs (Intel Xeon).", "melt, quench and vibrations of the glass with PET-MAD, 6 runs (97 atoms): 1,941 to 2,314 s each on 4 vCPUs (AMD EPYC).", "r²SCAN relaxation of the glass in the DFT code, 6 runs (97 atoms): 365 to 1,195 s each on 16 vCPUs (Intel Xeon).", "levels of the glass in the DFT code, once with HSE06 and twice with dielectric-dependent PBE0, 6 runs (97 atoms): 465 to 896 s each on 16 vCPUs (Intel Xeon).", "melt and quench of the insulator on the channel with PET-MAD, 10 runs (281 atoms): 488 to 1,452 s each on 16 vCPUs (AMD EPYC, Intel Xeon).", "r²SCAN relaxation of the stack in the DFT code, 10 runs (371 atoms): 765 to 2,161 s each on 16 vCPUs (Intel Xeon)."]}